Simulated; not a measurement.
{"formula": "La2N", "space_group": "P-3m1", "property": "band gap", "method": {"name": "HSE06, without phonons or spin–orbit coupling", "program": "dft", "known_error": "In our tests HSE06 left no gap in two magnets that are measured to have one of about 1 eV or more."}, "notes": ["The calculation keeps the crystal's symmetry, so it could miss a gap that needs orbitals or charges to order, or atoms to pair."], "caution": "The crystal's structure or ground state is in some doubt; see the notes after the results.", "structure": {"cell": {"a": 3.698, "c": 6.573}, "sites": [["La", "2d", "1/3", "2/3", 0.2146], ["N", "1a", 0, 0, 0]], "relaxed_in": "r²SCAN+rVV10", "starting_structure": "a calculated one from the Alexandria database"}, "values": {"band_gap_eV": 0.0}, "ground_state": {"method": "r²SCAN+rVV10", "program": "dft", "energy_above_hull_meV_per_atom": 45, "band_gap_eV": 0.0, "magnetic_order": "antiferromagnetic"}, "notes_on_the_results": {"notes": ["The remaining notes are on the crystal's structure and ground state.", "Another structure of this formula, one from Alexandria in space group R-3m, lies 18 meV per atom below the crystal.", "Only some starts reach its moments, and DFT often gives such a metal moments that the real one lacks, so this one's may not be real.", "In its magnetic order, a distortion strains the crystal by up to 0.9% and shifts atoms by up to 0.03 Å, which is averaged out in the structure that is given."]}, "run_times": {"this_property": ["HSE06 single point with band energies (6 atoms, 96 k-points, bands at 12 k-points, spin-polarised): 32 s on 16 vCPUs (AMD EPYC)."]}}